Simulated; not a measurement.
{"formula": "Ba2Hf3O8", "space_group": "C2/m", "property": "point defect", "of": {"defect": "Hf on Ba's site"}, "method": {"name": "HSE06 supercell at one k-point, with the atoms held where r²SCAN left them after a search in PBEsol, and corrected for its size", "program": "VASP 6.6.1, with our DFT code for the band gap and the permittivities, and pydefect 0.10.1 for the correction"}, "notes": ["Charges from +2 to 0 were calculated, in a supercell of 65 atoms whose images lie 10.2 Å apart. There, at one mean-value k-point, away from Γ, VASP relaxed twelve defect structures with PBEsol, and then, with r²SCAN, the best at each charge that the defect held. A relaxation stops, often at its first step in the second functional, once it is predicted to gain under 4 meV more in the first or 8 meV in the second, and that gain is counted. One that runs out of steps may have up to 50 meV left. The size correction (after Kumagai and Oba) uses a static permittivity of 11.3 to 19.7 by axis.", "Each charge's spin was chosen at a k-point that splits degenerate levels, and in PBEsol unless another came close there, so a higher one may be the true one. Only the nearest neighbours are listed, so longer bonds may be left out.", "The remaining notes are on the crystal's structure and ground state.", "The gap in r²SCAN is typically 20 to 30% too narrow, by our tests."], "caution": "Some of these results are doubtful; see the notes after them.", "values": {"host_band_gap_eV": 5.7, "stable_charges": null, "transition_levels": [{"charges": "+2/+1", "above_valence_band_eV": 4.85, "below_conduction_band_eV": 0.86}, {"charges": "+1/0", "above_valence_band_eV": 4.9, "below_conduction_band_eV": 0.81}]}, "structure": {"cell": {"a": 12.556, "b": 6.561, "c": 5.521, "beta": 110.33}, "sites": [["Ba", "4i", 0.2811, 0, 0.8343], ["Hf", "2a", 0, 0, 0], ["Hf", "4h", 0, 0.2616, 0.5], ["O", "4i", 0.0907, 0, 0.402], ["O", "4i", 0.3995, 0, 0.5268], ["O", "8j", 0.0947, 0.2153, 0.8855]], "relaxed_in": "r²SCAN", "starting_structure": "a calculated one from the Alexandria database"}, "ground_state": {"method": "r²SCAN", "program": "our DFT code", "energy_above_hull_meV_per_atom": 104, "magnetic_order": "none"}, "notes_on_the_results": {"notes": ["VASP then ran HSE06 on three of the defect's structures and on the perfect cell, with the atoms held. Those are the states that were stable in r²SCAN or might become so, with any other spin that lay lowest in PBEsol but that neither of the two could hold, and the hybrid hasn't tested any other charge. The valence-band top is the perfect cell's highest level, moved by r²SCAN's step from its k-point to the true top, and the gap of 5.7 eV is HSE06's by our DFT code. These values leave out spin–orbit coupling, which hardly changes the ground state's gap.", "The study in r²SCAN has these doubts. A separate search, for the crystal's doping limits, found this defect lower, with a formation energy at the valence-band top of −7.53 eV at a charge of +3. So which charges are stable isn't settled, nor is any level or energy that this undercuts. The hybrid ran only on its structures, so a level beside a charge of +3 isn't settled here either.", "As the Fermi level rises through the gap, the defect's charge seems to go from +2 to +1, then 0. (+2/+1) lies 4.85 eV above the valence-band top and 0.86 eV below the conduction-band bottom. (+1/0) lies 4.90 eV above the valence-band top and 0.81 eV below the conduction-band bottom. No negative state was found to be stable in the gap.", "Counting from the valence-band top, the study from r²SCAN's energies, in the same gap, has (+2/+1) at 4.82 eV; (+1/0) at 4.84 eV.", "At a charge of +2, it has 4 O at 1.96 to 2.09 Å, where Ba had 6 O at 2.58 to 2.83 Å (of which 2 O are now 3.08 to 3.44 Å away), and lies 0.5 Å off the site, and one O atom has moved 1.0 Å towards the defect's site. At a charge of +1, with one unpaired electron and 67% of the atoms' spin on two Hf, it has 4 O at 1.94 to 2.03 Å, where Ba had 6 O at 2.58 to 2.83 Å (of which 2 O are now 3.35 to 3.67 Å away), and lies 0.7 Å off the site, and one O atom has moved 1.5 Å towards the defect's site. At a charge of 0, it has 4 O at 2.09 to 2.19 Å, where Ba had 6 O at 2.58 to 2.83 Å (of which 2 O are now 3.29 to 3.59 Å away), and lies 0.7 Å off the site.", "Where Hf has a partly filled d or f shell, its levels are less sure, since its structures and spins come from semilocal functionals, and a hybrid too can misplace such a shell. No run was made at a negative charge, since the search stops where PBEsol shows no level of the defect's own for more electrons, so such a state isn't ruled out.", "The charge +1 is stable by only 0.03 eV, which is within this method's error, so it may not be stable at all. HSE06 often makes so wide a gap too narrow, by a few tenths of an eV or, in the widest, by over 2 eV, so levels may lie further from one edge or both than is given, and one just inside the true gap may be missed."], "on_the_method": {"known_error": "This sort of defect wasn't checked systematically, but donors' levels deeper than 0.1 eV were 0.3 eV from measured ones on average, and anion vacancies' 0.5 eV."}}, "run_times": {"this_property": ["Our DFT code, r²SCAN single point (13 atoms, 48 k-points): 9 s on 4 vCPUs (Intel Xeon Platinum 8375C).", "Our DFT code, HSE06 single point with band energies (13 atoms, 30 k-points, bands at 5 k-points): 1.7 min on 16 vCPUs (Intel Xeon).", "Our DFT code, r²SCAN single point with band energies (13 atoms, 100 k-points, bands at 4 k-points): 18 s on 4 vCPUs (Intel Xeon).", "Our DFT code, r²SCAN DFPT Γ-point phonons, permittivity and Born charges with their ground state (13 atoms, 48 k-points, further k-points of its own for the field's response): 4 s on one H100 GPU.", "pydefect, finite-size charge corrections, 11 runs: 2 s each on 4 vCPUs (Intel Xeon), summing to 22 s.", "Its runs, timed or not, include those on the perfect crystal, and the semilocal search for the defect's structures."]}}